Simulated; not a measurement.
{"material": "amorphous Mg₀.₆Al₀.₄O₁.₀₃N₀.₁₁ on GaN", "family": "amorphous insulators on GaN and silicon carbide", "design": {"channel": "GaN", "host": "Mg", "guest": "Al", "share": 0.4, "nitrogen": 0.1}, "what": "band alignment of amorphous Mg₀.₆Al₀.₄O₁.₀₃N₀.₁₁ on GaN(0001)", "method": "The line-up is the mean of 10 stacks in r²SCAN, and the insulator's edges are the median of 6 vibrating cells in dielectric-dependent PBE0. All were quenched with the learned potential PET-MAD. The channel's edges are HSE06's, with spin–orbit coupling. The code is our DFT code, but for the channel's lattice and spin–orbit shift and the permittivity, which are VASP's. The interfaces are abrupt, with no interlayer. A stack has a gap if r²SCAN gives it over 0.3 eV at its one k-point. The others are averaged in, and the barriers are unsound if they are the majority. The optical permittivity is from r²SCAN in VASP.", "check_against_measurements": {"summary": "Barriers for holes were compared with 18 photoemission values from three groups, mostly of simple oxides on GaN. A change of insulator within one group's values was 0.63 eV off, against 1.03 eV for predicting no change, but among the metal oxides alone it was hardly better than predicting no change. Barriers for electrons failed the same check (1.6 eV off, no better than no change), and oxynitrides, the interface's own dipole and the other properties are unchecked.", "properties": {"barrier for holes": {"bar": "missed, with an error in a change of 0.63 eV, where 0.5 was allowed and predicting no change gives 1.03", "least_change_taken_as_resolved": "0.65 eV"}}, "failed": {"barrier for electrons": "an error in a change of 1.63 eV, against a bar of 0.50 and 1.60 for predicting no change"}}, "known_limit": "Against 12 measured cases on GaN and SiC, ten of this method's conduction edges were within about 0.8 eV, as often high as low. MgO's was about 3 eV too low, and that of an oxide of Al and Ti 1.5 eV too high. So a change in the barrier for electrons between insulators was no better than predicting none.", "caveats": ["By our own rule, a cell is partly crystallised if its cations' strongest Bragg peak is over half a perfect crystal's. Glassy ones have 0.15 to 0.4 of it, and some lie between.", "The hybrid's gaps of these glasses can miss those of real films by about 2 eV either way. Silica's is 9.9 eV against a measured 8.9 (Afanas'ev and Stesmans, 2000), and MgO's barriers on GaN are 2.3 eV for holes and 0.1 for electrons, against a measured 1.2 and 2.8 (Supardan and colleagues, 2019)."], "why_null": "On GaN, this method put the conduction edge about 3 eV too low for MgO, and 1.5 eV too high for an oxide of Al and Ti, so it gives no barrier for electrons for insulators like those.", "against_photoemission": "This very pair wasn't compared. In the check's MgO on GaN, the insulator's conduction edge over the channel's valence edge is 2.91 eV below one group's measured value, and the barrier for holes is 1.12 eV above one group's measured value. Nitrogen moves the valence edge, and this design may miss by another amount.", "percent_of_stacks_with_a_gap": 100.0, "channel_gap_ev": 3.154, "values": {"electron_barrier_ev": null, "hole_barrier_ev": 0.864, "insulator_gap_ev": 5.369, "density_g_cm3": 2.864, "optical_permittivity": 2.886}, "standard_errors_of_sampling": {"electron_barrier_ev": null, "hole_barrier_ev": 0.203, "insulator_gap_ev": 0.221, "density_g_cm3": 0.025, "optical_permittivity": 0.021}, "partly_crystallised_but_counted_with_the_rest": {"stacks": "0 of 10", "cells_of_the_glass": "0 of 6"}, "definitions": "The barrier for holes is the channel's valence edge less the insulator's, and that for electrons is the insulator's conduction edge less the channel's. By our own rule, the glass's valence edge passes over one filled level for every 20 anions, which in oxides usually puts it 0.2 to 0.7 eV under the highest, and with nitrogen can put it further. Its conduction edge passes over up to as many empty levels that are spread over fewer than ten atoms.", "run_times": ["r²SCAN and HSE06 on the channel's crystal in our DFT code (4 atoms): 11 s on 16 vCPUs (Intel Xeon).", "melt, quench and vibrations of the glass with PET-MAD, 6 runs (129 atoms): 2,549 to 3,671 s each on 4 vCPUs (AMD EPYC).", "r²SCAN relaxation of the glass in our DFT code, 6 runs (129 atoms): 149 to 691 s each on 16 vCPUs (Intel Xeon).", "levels of the glass in our DFT code, once with HSE06 and twice with dielectric-dependent PBE0, 6 runs (129 atoms): 318 to 436 s each on 16 vCPUs (Intel Xeon).", "melt and quench of the insulator on the channel with PET-MAD, 10 runs (316 atoms): 1,097 to 2,435 s each on 16 vCPUs (AMD EPYC, Intel Xeon).", "r²SCAN relaxation of the stack in our DFT code, 10 runs (406 atoms): 398 to 680 s each on 16 vCPUs (Intel Xeon)."]}